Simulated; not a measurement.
{"formula": "Sr8NiAg2", "space_group": "C2/m", "property": "relaxed structure and formation energy", "method": {"name": "r²SCAN+rVV10", "program": "dft", "known_error": "On crystals of molecules or chains in our tests, it missed measured formation enthalpies by 0.07 eV per atom and volumes by 3% on average. Its competing phases and elements may have used any of our builds. Put on one zero, their energies agreed within 0.13 meV per atom in nine of ten, but about one magnetic run in fifty ended in another state."}, "notes": ["A learned potential took the relaxation's first steps, and DFT finished it. No distortion of lower symmetry was looked for, except any that an order of spins or orbitals brings, so the crystal may be unstable against one.", "The hull is built from a list of measured and predicted phases of these elements, in the same method. Most of those were relaxed by a learned potential and then loosely by DFT, which in a few left the potential's cell as it was.", "In our tests the cohesive energies of 22 transition metals missed by 0.4 eV per atom on average, and a compound carries its elements' errors in proportion.", "The states at the Fermi level are averaged over about 0.1 eV.", "A label such as Sr1 counts that element's sites, in the structure's order.", "Our list of phases has no other structure of this formula, so none was compared.", "r²SCAN+rVV10 can give a metal moments that are too large, or that the real one lacks, and can choose the wrong order."], "caution": "Some of these results are doubtful; see the notes after them.", "values": {"formation_energy_eV_per_atom": -0.023, "energy_above_hull_meV_per_atom": 77, "cohesive_energy_eV_per_atom": 2.46, "band_gap_eV": 0.0, "states_at_fermi_level_per_eV_per_atom": 0.6, "unenhanced_sommerfeld_coefficient_mJ_per_K2_per_mol_of_atoms": 1.41, "density_g_per_cm3": 3.42, "volume_Å3_per_atom": 43.01, "magnetic_order": "ferromagnetic", "kind_of_order_is_decided_in_this_method": false, "net_moment_μB_per_formula_unit": 0.08, "dimensions_of_bonding": 1, "is_polar": false, "nearest_neighbours_Å": {"Ag–Ag": 2.86, "Sr–Ni": 2.87, "Sr–Ag": 3.2}, "neighbours": {"Sr1": "1 Ni at 3.02 Å and 1 Ag at 3.20 Å (Ni–Sr–Ag 78°)", "Sr2": "1 Ag at 3.20 Å", "Sr3": "1 Ni at 2.87 Å and 2 Ag at 3.26 Å", "Ni": "6 Sr (4 at 2.87 and 2 at 3.02 Å) [octahedron]", "Ag": "1 Ag at 2.86 Å and 6 Sr (2 at 3.20 and 4 at 3.26 Å)"}, "shortest_distances_of_other_pairs_Å": {"Ni–Ag": 3.9, "Sr–Sr": 3.95}, "lowest_mixture_of_other_formulas": [{"formula": "Sr3Ag2", "space_group": "R-3", "share_of_atoms": 0.455, "formation_energy_eV_per_atom": -0.211, "structure_is_from": "the Materials Project"}, {"formula": "Sr", "share_of_atoms": 0.394}, {"formula": "Sr2Ni3", "space_group": "P-3m1", "share_of_atoms": 0.151, "formation_energy_eV_per_atom": -0.024, "structure_is_from": "OQMD"}], "energy_above_that_mixture_meV_per_atom": 77}, "structure": {"cell": {"a": 14.611, "b": 7.974, "c": 8.123, "beta": 91.08}, "sites": [["Sr", "4i", 0.1985, 0, 0.1099], ["Sr", "4i", 0.2965, 0, 0.6085], ["Sr", "8j", 0.0419, 0.2477, 0.7566], ["Ni", "2a", 0, 0, 0], ["Ag", "4i", 0.0938, 0, 0.4531]], "relaxed_in": "r²SCAN+rVV10", "before_relaxation": {"source": "a calculated one from the Alexandria database", "space_group": "C2/m", "cell": {"a": 14.569, "b": 7.997, "c": 8.284, "beta": 90.64}, "sites": [["Sr", "4i", 0.1989, 0, 0.1068], ["Sr", "4i", 0.2991, 0, 0.6093], ["Sr", "8j", 0.0429, 0.2467, 0.7565], ["Ni", "2a", 0, 0, 0], ["Ag", "4i", 0.0966, 0, 0.4519]]}}, "notes_on_the_results": {"notes": ["The strongest bonds, judged by their lengths, form chains, and the shortest contact between those is Sr–Sr at 4.02 Å.", "The formation energy is relative to fcc Sr (ferromagnetic in r²SCAN+rVV10, unlike the real metal; the moments lower that metal by about 8 meV per Sr atom), ferromagnetic fcc Ni and fcc Ag.", "The magnetic order is undecided, since no order with opposed spins was tried.", "The Sr–Sr contact of 4.02 Å isn't counted as a bond, but is at most 5% longer than the bonds in Sr metal, so the crystal's bonding may well be three-dimensional after all."]}, "run_times": {"relaxation_and_ground_state": ["The learned potential PET-OMat, first guess at the structure, which DFT may not use (11 atoms): 8 s on 4 vCPUs (AMD EPYC).", "r²SCAN+rVV10 single point (11 atoms, 3×3×3 k-mesh, spin-polarised): 45 s on 4 vCPUs (AMD EPYC).", "r²SCAN+rVV10 single point, 3 runs (11 atoms, 72 k-points, light settings): from 8 s to 22 s (spin-polarised) on 16 vCPUs (AMD EPYC), summing to 51 s.", "r²SCAN+rVV10 relaxation, 4 runs (11 atoms): from 17 s (200 k-points, 2 steps) to 79 s (90 k-points, spin-polarised, 6 steps) on 16 vCPUs (AMD EPYC), summing to 3.4 min.", "r²SCAN+rVV10 single point with band energies (11 atoms, 200 k-points, bands at 168 k-points, spin-polarised): 93 s on 16 vCPUs (AMD EPYC).", "Together these used 96 vCPU-minutes."]}}